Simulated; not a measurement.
{"formula": "AlGeP", "space_group": "P3m1", "property": "phonon spectrum", "method": {"name": "harmonic phonons by finite displacements in r²SCAN", "program": "The DFT code for the forces and phonopy 4.13 for the interpolation, with our own scripts for the force constants and sums", "known_error": "In our tests of r²SCAN on insulators without moments, the highest optical frequency at Γ, without any longitudinal shift, was typically 1.3% from the measured one (91 crystals) and the entropy at 298 K 1.2% (62), with nine in ten within about 6 and 4%, but one soft polar mode was 30% too low."}, "notes": ["The force constants are from frozen waves at 8 distinct wavevectors, on a superlattice that is at least 15 Å across.", "The LO–TO splitting is from Born charges and ε∞ found by perturbation theory with r²SCAN.", "The optical frequencies at Γ are without the shift of the longitudinal modes.", "The sums over the modes are given whether or not the crystal survives to each temperature, and leave out anharmonicity and thermal expansion.", "An instability between the calculated wavevectors could be missed, as could a weak one to a uniform strain.", "The Debye temperature is that of a Debye spectrum with the same mean frequency, and can lie far from the usual one, which rests on the sound waves.", "The dispersion's lines are in the reciprocal axes of the conventional cell, and run from Γ up to the wave that doubles the primitive cell. A point with * is interpolated, which is least sure for the lowest branches, and can make a real mode imaginary. At ζ = 0 the longitudinal modes have their shift for that direction."], "structure": {"cell": {"a": 3.92, "c": 9.641}, "sites": [["Al", "1a", 0, 0, 0], ["Al", "1b", "1/3", "2/3", 0.3268], ["Ge", "1a", 0, 0, 0.7411], ["Ge", "1c", "2/3", "1/3", 0.6521], ["P", "1b", "1/3", "2/3", 0.0816], ["P", "1c", "2/3", "1/3", 0.4067]], "relaxed_in": "r²SCAN", "starting_structure": "a calculated one from the Alexandria database"}, "values": {"has_imaginary_modes": false, "highest_frequency_cm-1": 474, "optical_frequencies_at_gamma_cm-1": [76, 76, 101, 101, 217, 232, 299, 299, 344, 400, 410, 410, 429, 429, 440], "highest_longitudinal_frequency_at_gamma_cm-1": 473, "frequencies_at_zone_boundary_cm-1": {"A": [45, 45, 69, 69, 98, 98, 104, 145, 266, 299, 299, 346, 400, 411, 411, 427, 427, 474], "L": [71, 87, 126, 128, 150, 174, 242, 251, 285, 286, 332, 340, 381, 389, 393, 395, 412, 423], "M": [75, 108, 121, 133, 146, 163, 236, 254, 286, 290, 317, 347, 381, 382, 394, 400, 409, 427]}, "dispersion_cm-1": {"(ζ, 0, 0)": {"ζ = 0": [0, 0, 0, 76, 76, 101, 101, 217, 232, 299, 299, 344, 400, 410, 413, 429, 440, 456], "ζ = 1/8*": [42, 42, 76, 87, 113, 116, 136, 214, 223, 295, 297, 342, 385, 407, 421, 425, 434, 455], "ζ = 1/4": [68, 79, 112, 119, 134, 167, 178, 221, 240, 288, 289, 338, 367, 399, 416, 422, 425, 446], "ζ = 3/8*": [76, 103, 122, 129, 145, 165, 211, 264, 273, 285, 295, 341, 363, 395, 406, 410, 416, 431], "ζ = 1/2": [75, 108, 121, 133, 146, 163, 236, 254, 286, 290, 317, 347, 381, 382, 394, 400, 409, 427]}, "(ζ, ζ, 0)": {"ζ = 0": [0, 0, 0, 76, 76, 101, 101, 217, 232, 299, 299, 344, 400, 410, 413, 429, 440, 456], "ζ = 1/6*": [77, 96, 118, 141, 155, 165, 182, 227, 248, 283, 288, 336, 364, 400, 413, 420, 423, 436], "ζ = 1/4": [98, 109, 119, 161, 182, 191, 208, 254, 268, 287, 295, 334, 360, 384, 392, 409, 417, 425], "ζ = 1/3*": [103, 112, 118, 166, 200, 203, 225, 230, 285, 292, 312, 326, 356, 367, 376, 411, 414, 424], "ζ = 1/2": [75, 108, 121, 133, 146, 163, 236, 254, 286, 290, 317, 347, 381, 382, 394, 400, 409, 427]}, "(0, 0, ζ)": {"ζ = 0": [0, 0, 0, 76, 76, 101, 101, 217, 232, 299, 299, 348, 400, 410, 410, 429, 429, 473], "ζ = 1/8*": [15, 15, 31, 75, 75, 101, 101, 203, 243, 299, 299, 348, 400, 411, 411, 429, 429, 473], "ζ = 1/4*": [29, 29, 61, 73, 73, 100, 100, 181, 255, 299, 299, 347, 400, 411, 411, 428, 428, 473], "ζ = 3/8*": [41, 41, 71, 71, 88, 99, 99, 158, 264, 299, 299, 346, 400, 411, 411, 427, 427, 474], "ζ = 1/2": [45, 45, 69, 69, 98, 98, 104, 145, 266, 299, 299, 346, 400, 411, 411, 427, 427, 474]}}, "density_of_states": {"bin_width_cm-1": 25, "percent_of_modes": [0, 1, 2, 7, 9, 5, 8, 4, 3, 4, 5, 11, 2, 5, 5, 7, 16, 4, 1]}, "mean_frequency_cm-1": 266, "mean_frequency_by_element_cm-1": {"Al": 302, "Ge": 195, "P": 301}, "debye_temperature_of_the_mean_frequency_K": 511, "widest_gap_cm-1": 8, "branch_groups": [{"branches": 12, "range_cm-1": [0, 348], "kinetic_energy_percent": {"Ge": 49, "P": 27, "Al": 24}}, {"branches": 6, "range_cm-1": [356, 474], "kinetic_energy_percent": {"Al": 52, "P": 46}}], "zero_point_energy_meV_per_atom": 49.5, "vibrational_free_energy_meV_per_atom": {"50 K": 49, "100 K": 47, "200 K": 36, "298 K": 15, "600 K": -88, "1000 K": -281}, "vibrational_entropy_J_per_K_mol_atoms": {"50 K": 1.7, "100 K": 6.2, "200 K": 16.1, "298 K": 24.0, "600 K": 40.0, "1000 K": 52.5}, "isochoric_heat_capacity_J_per_K_mol_atoms": {"50 K": 3.8, "100 K": 10.0, "200 K": 18.1, "298 K": 21.4, "600 K": 24.0, "1000 K": 24.6}, "isochoric_specific_heat_at_298_K_J_per_g_K": 0.491, "mean_on_site_force_constant_N_per_m": {"Al": 168, "Ge": 200, "P": 190}, "rms_displacement_along_one_axis_at_298_K_Å": {"Al": 0.085, "Ge": 0.082, "P": 0.08}, "rms_displacement_along_one_axis_at_0_K_Å": {"Al": 0.051, "Ge": 0.04, "P": 0.048}, "rms_displacement_by_axis_at_298_K_Å": {"Al": {"c": 0.084, "perpendicular to c": 0.086}, "Ge": {"c": 0.081, "perpendicular to c": 0.083}, "P": {"c": 0.081, "perpendicular to c": 0.08}}}, "ground_state": {"method": "r²SCAN", "program": "dft", "energy_above_hull_meV_per_atom": 63, "magnetic_order": "none"}, "notes_on_the_results": {"notes": ["The zone's boundary is listed only where a wave doubles the cell. The softest mode there has 92% of its kinetic energy on Ge, and moves the atoms mostly perpendicular to c. Ge moves furthest.", "The remaining notes are on the crystal's structure and ground state.", "At its size, the gap in r²SCAN is typically 20 to 40% too narrow, by our tests, and can be under half the real one."]}, "run_times": {"this_property": ["r²SCAN single point, 13 runs (6 atoms, 256 k-points): 13 to 21 s each on 4 vCPUs (AMD EPYC), summing to 4.2 min.", "r²SCAN single point, 74 runs: from 9 s (12 atoms, 128 k-points) to 30 s (24 atoms, 64 k-points) on 16 vCPUs (AMD EPYC), summing to 23 min.", "r²SCAN DFPT permittivity and Born charges with their ground state (6 atoms, 243 k-points, 1,125-point k-mesh for the density and further k-points of its own for the field's response): 33 s on 16 vCPUs (AMD EPYC).", "phonopy, phonon spectrum and thermal properties from given force constants (6 atoms): 2 s on 4 vCPUs (AMD EPYC).", "phonopy, phonon density of states from given force constants (6 atoms): 2 s on 4 vCPUs (AMD EPYC).", "phonopy, phonon dispersion from given force constants (6 atoms): 2 s on 4 vCPUs (AMD EPYC).", "Together these used 6.5 vCPU-hours."]}}